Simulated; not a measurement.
{"material": "LaRu₂ on 4H-SiC(000-1)", "family": "contacts to silicon carbide", "design": {"semiconductor": "4H-SiC", "face": "(000-1)", "contact": "LaRu2"}, "name": "LaRu₂ on 4H-SiC(000-1)", "semiconductor": "4H-SiC", "semiconductor_face": "(000-1)", "contact": "LaRu2", "contact_structure": "relaxed from COD 1523459", "contact_space_group": "Fd-3m", "spin": "none, so any magnetic order is left out", "terminating_element": null, "segregated_element": null, "method": "Periodic cells of alternating semiconductor and contact, each with two interfaces and its own orientation of the contact, which takes the strain. The learned potential PET-MAD chose each cell's endings and arrangement. Our DFT code then relaxed all but the semiconductor's middle in r²SCAN (PAW, 480 eV). A barrier joins r²SCAN's Fermi level to the bulk's HSE06 band edges through the electrostatic potential in that middle, with spin–orbit coupling in the valence edge. It is the named face's, and the interface energy is the mean of that face's and the opposite one's. The interface energy is against the bulk semiconductor and the strained contact, whose strain energy is the learned potential's, at the chemical potentials given, and against the pure element for any added atoms. A relaxation has settled once its forces are under 0.12 eV/Å and the next step promises under 0.03 eV, or once they are under 0.35 eV/Å and two steps have gained under 0.03 eV.", "check_against_measurements": {"summary": "This method failed its comparison with measurements on such contacts. Against 8 published barriers of cleanly laid or reacted contacts on bare 6H-SiC, it was 0.39 eV off (root mean square), and 0.18 eV too high on average. Seven more, on oxygen-covered 3C-SiC, were 0.71 eV too low. Over all 15, the difference between two contacts was 0.51 eV off, which is worse than the 0.41 eV of predicting none, and had the right sign in only 12 of 23 pairs that differ by 0.2 eV or more. Most compounds, and interface energies, are unchecked. The calculated gaps are 0.11 to 0.14 eV under the measured ones in Hara's thesis (Kyoto University). So these values are this method's, and aren't known to be a real contact's.", "properties": {}}, "notes": ["with one cell, the barrier is that of the arrangement found, and another search could give a different one", "on this polar face the barrier is rough, as the potential's slope in the semiconductor's middle is followed in a straight line to the face", "every interface is clean and at 0 K; the search lets the outer 3 to 4 Å of each crystal mix, which for a reactive metal can take up most or all of the contact, as that may be only 11 Å thick", "the search is short and can miss the lowest arrangement, and the barriers have no image lowering or band bending", "the k-mesh is shifted to leave out the zone's centre, so states at a band's very edge aren't sampled; a negative barrier means that the Fermi level lies in the band, and its size is rough", "VASP supplied the band edges' small steps from the k-mesh to the true extrema, and the spin–orbit shift", "the search could add or remove outer atoms, so the element that meets the contact needn't be the one that usually ends this face"], "caution": "Some of these results are doubtful; see the notes after them.", "electron_barrier_eV": 1.36, "hole_barrier_eV": 1.78, "hse06_band_gap_eV": 3.14, "interface_energy_J_per_m2": 0.77, "values_are": "means over the cells", "cells_without_a_result": 0, "barrier_standard_error_eV": 0.27, "barrier_standard_error_is": "from the 0.27 eV by which such a contact's cells usually scatter", "chemical_potentials_against_the_elements_eV": {"Si": -0.36, "C": -0.36, "La": -0.15, "Ru": -0.08}, "cells": [{"contact_face": "(111)", "contact_strains_percent": [-1.8, -1.8], "area_angstrom2": 24.6, "formula": "C24La5Ru13Si27", "electron_barrier_eV": 1.36, "hole_barrier_eV": 1.78, "interface_energy_J_per_m2": 0.77, "rough_electron_barrier_at_the_opposite_face_eV": 0.93, "k_mesh": [6, 6, 1], "largest_force_eV_per_angstrom": 0.194, "relaxation_settled": true, "thickest_mixed_layer_angstrom": 0.0, "contact_atoms": 18, "contact_atoms_over_3.6_angstrom_from_the_semiconductors": 11, "structure_from_the_learned_potential": {"lattice_angstrom": [[4.614, 2.664, 0.0], [-4.614, 2.664, 0.0], [-0.107, -0.005, 34.795]], "species": ["Ru", "Ru", "Ru", "La", "Ru", "Ru", "Si", "Si", "Si", "C", "C", "C", "Si", "Si", "Si", "C", "C", "C", "Si", "Si", "Si", "C", "C", "C", "Si", "Si", "Si", "C", "C", "C", "Si", "Si", "Si", "C", "C", "C", "Si", "Si", "Si", "C", "C", "C", "Si", "Si", "Si", "C", "C", "C", "Si", "Si", "Si", "C", "C", "C", "Si", "Si", "Si", "Ru", "Ru", "Ru", "La", "Ru", "La", "Ru", "Ru", "Ru", "La", "Ru", "La"], "cartesian_positions_angstrom": [[-0.756, 2.202, -14.421], [3.894, 2.266, -14.408], [1.503, 3.528, -14.375], [-3.07, 3.558, -12.816], [3.072, 3.554, -12.092], [0.009, 3.564, -12.034], [-0.014, 5.32, -10.369], [-1.52, 2.659, -10.37], [1.536, 2.684, -10.363], [-3.076, 3.554, -9.806], [-1.538, 0.891, -9.741], [-0.001, 3.555, -9.72], [-3.075, 3.554, -7.883], [3.077, 3.555, -7.857], [-0.0, 3.554, -7.851], [-3.075, 1.782, -7.257], [0.003, 1.775, -7.257], [-1.542, 4.441, -7.257], [0.002, 1.776, -5.35], [1.539, 4.443, -5.351], [-1.54, 4.44, -5.351], [1.538, 0.889, -4.725], [-1.537, 0.889, -4.728], [0.0, 3.553, -4.729], [1.538, 0.888, -2.832], [-1.538, 0.888, -2.832], [0.0, 3.552, -2.832], [-1.538, 2.664, -2.209], [0.0, 0.0, -2.209], [1.538, 2.664, -2.209], [-1.538, 2.664, -0.315], [0.0, 0.0, -0.315], [1.538, 2.664, -0.315], [1.538, 0.888, 0.315], [-1.538, 0.888, 0.315], [0.0, 3.552, 0.315], [1.538, 0.888, 2.203], [-1.538, 0.888, 2.203], [0.0, 3.552, 2.203], [0.0, 1.776, 2.826], [1.538, 4.44, 2.826], [-1.538, 4.44, 2.826], [0.004, 1.779, 4.72], [1.531, 4.442, 4.72], [-1.536, 4.432, 4.72], [1.538, 0.888, 5.368], [-1.539, 0.886, 5.322], [0.0, 3.55, 5.376], [-1.539, 0.886, 7.185], [1.538, 0.885, 7.269], [0.0, 3.548, 7.283], [-0.018, 0.012, 7.86], [1.56, 2.668, 7.862], [-1.542, 2.638, 7.862], [-0.293, 0.18, 9.722], [1.843, 2.825, 9.726], [-1.55, 2.321, 9.727], [-3.489, 2.013, 11.246], [0.416, 2.005, 11.252], [-1.552, 3.96, 11.258], [-1.531, 0.904, 12.893], [1.541, 0.901, 13.465], [0.027, 3.566, 14.095], [2.294, 2.155, 15.759], [-2.309, 2.259, 15.774], [-0.108, 0.897, 15.833], [0.064, 3.567, 17.524], [-1.513, 0.896, 18.098], [-3.036, 3.563, 18.659]]}, "structure_relaxed_in_r2scan": {"lattice_angstrom": [[4.614, 2.664, 0.0], [-4.614, 2.664, 0.0], [-0.137, 0.021, 34.837]], "species": ["Ru", "Ru", "Ru", "La", "Ru", "Ru", "Si", "Si", "Si", "C", "C", "C", "Si", "Si", "Si", "C", "C", "C", "Si", "Si", "Si", "C", "C", "C", "Si", "Si", "Si", "C", "C", "C", "Si", "Si", "Si", "C", "C", "C", "Si", "Si", "Si", "C", "C", "C", "Si", "Si", "Si", "C", "C", "C", "Si", "Si", "Si", "C", "C", "C", "Si", "Si", "Si", "Ru", "Ru", "Ru", "La", "Ru", "La", "Ru", "Ru", "Ru", "La", "Ru", "La"], "cartesian_positions_angstrom": [[-0.703, 2.154, -14.4], [3.916, 2.316, -14.394], [1.424, 3.525, -14.359], [-3.039, 3.55, -12.823], [3.052, 3.533, -12.076], [-0.012, 3.569, -12.027], [-0.018, 5.32, -10.377], [-1.515, 2.648, -10.374], [1.538, 2.685, -10.37], [-3.074, 3.55, -9.803], [-1.536, 0.887, -9.725], [0.002, 3.552, -9.719], [-3.076, 3.55, -7.891], [3.075, 3.551, -7.858], [-0.001, 3.551, -7.858], [-3.076, 1.779, -7.252], [0.003, 1.773, -7.252], [-1.542, 4.436, -7.251], [0.002, 1.774, -5.353], [1.538, 4.442, -5.352], [-1.541, 4.438, -5.352], [1.538, 0.887, -4.722], [-1.538, 0.888, -4.725], [-0.0, 3.551, -4.725], [1.538, 0.888, -2.832], [-1.538, 0.888, -2.832], [0.0, 3.552, -2.832], [-1.538, 2.664, -2.209], [0.0, 0.0, -2.209], [1.538, 2.664, -2.209], [-1.538, 2.664, -0.315], [0.0, 0.0, -0.315], [1.538, 2.664, -0.315], [1.538, 0.888, 0.315], [-1.538, 0.888, 0.315], [0.0, 3.552, 0.315], [1.538, 0.888, 2.203], [-1.538, 0.888, 2.203], [0.0, 3.552, 2.203], [0.0, 1.776, 2.826], [1.538, 4.44, 2.826], [-1.538, 4.44, 2.826], [0.006, 1.779, 4.722], [1.532, 4.442, 4.722], [-1.537, 4.433, 4.722], [1.538, 0.888, 5.363], [-1.537, 0.888, 5.319], [0.0, 3.551, 5.372], [-1.537, 0.888, 7.183], [1.538, 0.888, 7.265], [0.001, 3.552, 7.284], [-0.016, 0.017, 7.861], [1.563, 2.67, 7.86], [-1.544, 2.64, 7.861], [-0.281, 0.207, 9.732], [1.862, 2.803, 9.732], [-1.577, 2.314, 9.731], [-3.505, 2.014, 11.25], [0.424, 2.024, 11.247], [-1.534, 3.943, 11.256], [-1.515, 0.894, 12.973], [1.561, 0.894, 13.383], [0.018, 3.558, 14.158], [2.267, 2.147, 15.78], [-2.352, 2.275, 15.788], [-0.052, 0.905, 15.867], [0.021, 3.557, 17.501], [-1.524, 0.891, 18.039], [-3.052, 3.548, 18.699]]}}], "notes_on_the_results": {"notes": ["the chemical potentials given are in the middle of the range that the two crystals allow; the search could add or remove atoms at those, as if from a reservoir, and the interface energy includes what that gained; had the two crystals been their only source, with pure elements left over, the same cells would give about 1.2 J/m², or less if those elements reacted in turn", "the learned potential has this contact's own cell up to 5% from r²SCAN's, so its choice of cells, and the strain energy that the interface energy rests on, are less sure"]}, "run_times": ["structure search with the learned potential PET-MAD (69 atoms): 514 s on 16 vCPUs (AMD EPYC).", "r²SCAN relaxation in our DFT code (69 atoms): 118 s on 16 vCPUs (Intel Xeon).", "r²SCAN single point in our DFT code (69 atoms): 185 s on 16 vCPUs (Intel Xeon)."]}